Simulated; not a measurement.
{"formula": "Ag2RhF6", "space_group": "P4_2/mnm", "property": "band gap", "method": {"name": "HSE06, without phonons or spin–orbit coupling", "program": "dft", "known_error": "In our one test on a magnet of a 4d or 5d metal HSE06's gap was about 2 eV wider than the measured one, and in 44 magnetic insulators of 3d metals it missed by 0.7 eV on average."}, "notes": ["The least direct gap is taken within one spin.", "HSE06's band edges were sought on its k-mesh, at points where the ground state's bands lie at or near their edges, and where its own levels pointed to a narrower gap. So a place that symmetry doesn't fix is usually taken from those bands, and is only rough.", "An atomic sphere holds only a third to three quarters of a 4d or 5d ion's spin.", "Coordinates of k are in the reciprocal axes of the conventional cell.", "The remaining notes are on the crystal's structure and ground state.", "Without a U, r²SCAN can turn an insulating oxide or halide with moments into a metal.", "r²SCAN can give a metal moments that are too large, or that the real one lacks, and can choose the wrong order."], "caution": "The crystal's structure or ground state is in some doubt; see the notes after the results.", "values": {"band_gap_eV": 0.9, "gap_type": "indirect", "valence_top_at": "near k = (0.3, 0, 0)", "conduction_bottom_at": "near k = (0.38, 0.38, 0.25)", "least_direct_gap_eV": 0.96, "least_direct_gap_at": "near k = (0.34, 0.04, 0.08)", "sizes_of_the_largest_moments_within_atomic_spheres_μB": {"Rh": 0.58}}, "structure": {"cell": {"a": 5.062, "c": 10.425}, "sites": [["Ag", "4e", 0, 0, 0.3369], ["Rh", "2a", 0, 0, 0], ["F", "4f", 0.2708, 0.2708, 0], ["F", "8j", 0.3196, 0.3196, 0.3592]], "relaxed_in": "r²SCAN", "starting_structure": "a calculated one from the Open Quantum Materials Database"}, "ground_state": {"method": "r²SCAN", "program": "dft", "energy_above_hull_meV_per_atom": 0, "band_gap_eV": 0.0, "magnetic_order": "ferromagnetic"}, "notes_on_the_results": {"notes": ["Both edges belong to the minority spin.", "The structure was relaxed as a metal's, since r²SCAN leaves it no gap.", "The remaining notes are on the crystal's structure and ground state.", "The ground state leaves out spin–orbit coupling, which is strong on Rh, and can change or remove the moments, and with them the order and any gap."]}, "run_times": {"this_property": ["HSE06 single point with band energies, 2 runs (18 atoms, 64 k-points, bands at 6 k-points, spin-polarised): 1.7 to 1.8 min each on 16 vCPUs (AMD EPYC).", "PBEsol+U single point, 2 runs (18 atoms, 8 k-points, spin-polarised): 6 to 8 s each on 4 vCPUs (AMD EPYC).", "PBEsol+U search for the lowest filling of the orbitals (18 atoms, 8 k-points, spin-polarised, light settings): 1.7 min on 4 vCPUs (AMD EPYC).", "HSE06 single point with band energies (18 atoms, 64 k-points, bands at 6 k-points, spin-polarised): 4.1 min on 32 vCPUs (AMD EPYC).", "Together these used 3.3 vCPU-hours."]}}